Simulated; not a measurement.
{"formula": "CaSc2TiO6", "space_group": "R3", "property": "Seebeck coefficient against doping and temperature", "of": {"carriers": "holes"}, "method": {"name": "Boltzmann equation at a constant relaxation time, on r²SCAN's bands with spin–orbit coupling", "program": "The DFT code and BoltzTraP2 26.3.1", "known_error": "In our only tests with gaps over 1 eV in r²SCAN, on three oxides and TiCoSb, whose gaps reach 2.2 eV, it fell short of all 14 measured coefficients, typically by a third."}, "notes": ["BoltzTraP2 interpolated the bands from 125 k-points that symmetry leaves distinct, and misses further points near the edges by about 3 meV.", "Each mass is that of one parabolic band with as many holes and the same conductivity or Seebeck coefficient.", "The values without an axis are for grains of all orientations side by side.", "While one sign of carrier conducts, the coefficient depends on how the relaxation time changes with energy, and not on its length. The second set of values has scattering in proportion to the density of states, which in doped crystals missed measurements by more, nearly always falling short, and sometimes had the wrong sign.", "Doping only moves the Fermi level in the static crystal's bands, which is crude at 10²¹ per cm³. Phonon drag and polarons are left out, and whether the crystal can be so doped or so heated isn't calculated.", "The remaining notes are on the crystal's structure and ground state.", "In a wide-gap oxide of Ti, V, Nb, Ta, Mo or W, the gap in r²SCAN is typically 0 to 15% below the measured edge of absorption, by our tests."], "caution": "Some of these results are doubtful; see the notes after them.", "structure": {"cell": {"a": 5.356, "c": 14.302}, "sites": [["Ca", "3a", 0, 0, 0], ["Sc", "3a", 0, 0, 0.2195], ["Sc", "3a", 0, 0, 0.7236], ["Ti", "3a", 0, 0, 0.5177], ["O", "9b", 0.0182, 0.3345, 0.1246], ["O", "9b", 0.0786, 0.7088, 0.2828]], "relaxed_in": "r²SCAN", "starting_structure": "a calculated one from the Alexandria database"}, "values": {"net_doping_per_cm3": [1e+18, 1e+19, 1e+20, 1e+21], "seebeck_coefficient_microvolt_per_K": {"300 K": [740, 542, 346, 162], "600 K": [823, 625, 427, 232], "900 K": [868, 670, 472, 275]}, "seebeck_coefficient_with_scattering_by_density_of_states_microvolt_per_K": {"300 K": [668, 470, 274, 94], "600 K": [764, 566, 368, 175], "900 K": [822, 624, 426, 230]}, "seebeck_coefficient_by_axis_microvolt_per_K": {"a": {"300 K": [744, 546, 350, 164], "600 K": [822, 623, 425, 229], "900 K": [863, 665, 467, 269]}, "c": {"300 K": [725, 527, 331, 152], "600 K": [829, 630, 433, 241], "900 K": [887, 688, 490, 296]}}, "conductivity_over_relaxation_time_1e18_per_ohm_m_s": {"300 K": [0.0096, 0.095, 0.94, 8.3], "600 K": [0.0057, 0.057, 0.57, 5.3], "900 K": [0.004, 0.04, 0.4, 3.8]}, "conductivity_over_relaxation_time_by_axis_1e18_per_ohm_m_s": {"a": {"300 K": [0.011, 0.11, 1.1, 10], "600 K": [0.0068, 0.068, 0.68, 6.2], "900 K": [0.0047, 0.046, 0.46, 4.4]}, "c": {"300 K": [0.0063, 0.063, 0.61, 5.0], "600 K": [0.0036, 0.036, 0.36, 3.3], "900 K": [0.0026, 0.026, 0.26, 2.5]}}, "fermi_level_below_the_valence_band_top_eV": {"300 K": [-0.16, -0.1, -0.04, 0.03], "600 K": [-0.39, -0.27, -0.15, -0.03], "900 K": [-0.64, -0.46, -0.28, -0.1]}, "conductivity_mass_in_electron_masses": {"300 K": [3.0, 3.0, 3.0, 3.4], "600 K": [4.9, 4.9, 5.0, 5.4], "900 K": [7.1, 7.1, 7.1, 7.5]}, "seebeck_mass_in_electron_masses": {"300 K": [6.8, 6.8, 6.8, 6.8], "600 K": [6.4, 6.4, 6.4, 6.3], "900 K": [6.1, 6.1, 6.1, 6.0]}, "highest_power_factor_over_relaxation_time_1e10_W_per_m_K2_s": {"300 K": 22, "600 K": 28, "900 K": 28}, "doping_at_that_power_factor_per_cm3": {"300 K": 9e+20, "600 K": 1e+21, "900 K": 1e+21}, "seebeck_coefficient_at_that_power_factor_microvolt_per_K": {"300 K": 167, "600 K": 232, "900 K": 275}, "gap_of_these_bands_eV": 3.91}, "ground_state": {"method": "r²SCAN", "program": "dft", "energy_above_hull_meV_per_atom": 74, "magnetic_order": "none"}, "notes_on_the_results": {"notes": ["The bands have a gap of 3.91 eV, against a gap of 3.92 eV without spin–orbit coupling.", "Within 0.3 eV of their top, the valence bands have maxima at the zone-boundary point k = (0.5, 0, 0.5) (3 valleys), at the zone-boundary point k = (0, 0, 1.5) (one valley, 0.14 eV lower), at Γ (one valley, 0.17 eV lower), at a point near k = (0.14, 0.49, 0.08) (6 valleys, 0.19 eV lower) and further off at other points. Here k is in the reciprocal axes of the conventional cell. Valleys with a barrier of under 15 meV between them count as one.", "The highest power factor is sought among the dopings of 10¹⁷ to 10²¹ per cm³ that give the coefficient the carriers' own sign, and leave the Fermi level within 0.5 eV of the gap. At 600 and 900 K it is still rising at one of those limits."]}, "run_times": {"this_property": ["r²SCAN+SOC single point with band energies, 2 runs (10 atoms, 98 k-points): 10 s (bands at 60 k-points) and 56 s (bands at 105 k-points) on 16 vCPUs (Intel Xeon).", "BoltzTraP2, band interpolation and Boltzmann transport (10 atoms, 20 bands, 125 irreducible k-points): 11 s on 4 vCPUs (AMD EPYC).", "BoltzTraP2, band interpolation and search for valleys (10 atoms, 20 bands, 125 irreducible k-points): 4 s on 4 vCPUs (AMD EPYC).", "Together these used 19 vCPU-minutes."]}}